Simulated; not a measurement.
{"material": "amorphous SrO on monolayer MoSe₂", "family": "amorphous insulators on monolayer channels", "design": {"channel": "MoSe2", "host": "Sr", "guest": null, "share": 0.4, "nitrogen": 0}, "what": "one periodic stack of partly crystallised SrO and monolayer MoSe₂, with two interfaces", "formula": "Mo12Sr60H8O64Se24", "method": "A stack is periodic, with one perfect trigonal prismatic sheet of 12 formula units between the two faces of a film of the insulator. The film was melted and quenched alone by the learned potential PET-MAD, with every mass set to 25 u, and four hydrogens on each face, which extra anions balance (two H₂O in an oxide). Restraints kept it within 21 Å, the anions apart, and each hydrogen on an anion near its face. That potential, with D3's dispersion, laid the sheet on the film and set the stack's height. Then r²SCAN+rVV10 relaxed its atoms for up to about eight steps at Γ, and r²SCAN at one other k-point lined up the sheet and the film's middle by the potentials at their atoms. The insulator's edges are medians over 6 cells of the glass alone, which PET-MAD quenched and r²SCAN relaxed. They are from PBE0 with 1/ε∞ of exact exchange, in one snapshot of PET-MAD's zero-point and 300 K vibrations. The sheet is cut from the 2H crystal, as r²SCAN+rVV10 relaxes that. Its edges are the free sheet's in HSE06, each moved as spin–orbit coupling moves r²SCAN's. The code is our DFT code, but for the crystal, the spin–orbit shifts and the glass's ε∞, which are VASP's.", "check_against_measurements": {"summary": "This method failed its check, against 20 barriers for holes by photoemission on MoS₂ and WS₂ of one or more layers. A change of insulator was 1.31 eV off (root mean square), where 0.5 was allowed and predicting no change gives 1.28. The values were 1.0 eV off, and the worst, one each of TiO₂ and ZnO, 2.5 eV. Three changes of channel on silica were 0.95 eV off, against 0.57. Six conduction edges by internal photoemission were from 0.4 eV too low to 1.4 eV too high. These figures are from before hydrogen was tethered to the anions in the melt. The channel's gap, which the barrier for electrons subtracts, is unchecked, as are the density, the permittivity and the bonds.", "properties": {}}, "caveats": ["The barriers rest on the dipoles of the film's faces, which the potential and the assumed amount of hydrogen set, and the standard errors leave that out. The potential feels no long-range field, and nothing keeps a film unpolarised. So a stack's barriers are for the film's middle, between faces whose own can differ by 2 eV. An insulator that is grown on a sheet may meet it quite differently, and its screening of the sheet's gap isn't included.", "A stack has a gap if r²SCAN gives it over 0.3 eV at its one k-point. The others are averaged in, and the mean is unsound if they are the majority.", "By our own rule, a cell is partly crystallised if its cations' strongest Bragg peak is over half a perfect crystal's. Glassy ones have 0.15 to 0.4 of it, and some lie between.", "The hybrid's gaps of these glasses can miss those of real films by about 2 eV either way. Silica's is 9.9 eV against a measured 8.9 (Afanas'ev and Stesmans, 2000).", "The quick quench leaves defects in some films, such as molecules of water, or silicon with under four anions."], "caution": "Some of these results are doubtful; see the notes after them.", "this_stack": {"electron_barrier_ev": 1.602, "hole_barrier_ev": 0.724, "r2scan_gap_at_one_k_point_ev": 0.915}, "mean_of_all_stacks": {"electron_barrier_ev": 2.133, "hole_barrier_ev": 0.194, "percent_with_a_gap": 53.333}, "partly_crystallised": true, "strongest_bragg_peak_of_the_cations": 0.98, "closest_pair_across_without_hydrogen": {"atoms": "Se–O", "angstrom": 2.71}, "hydrogens_on_no_anion": 0, "oxygens_with_two_or_more_hydrogens": 0, "quench_ps": 14.7, "structure_from_learned_potential": {"lattice_angstrom": [[11.46, 0.0, 0.0], [-5.73, 9.924, 0.0], [0.0, 0.0, 28.41]], "sites_fractional": [["Mo", 0.1445, 0.6627, 0.0537], ["Se", 0.8129, 0.3294, 0.993], ["Se", 0.8054, 0.3245, 0.1092], ["Mo", 0.3118, 0.9946, 0.0515], ["Se", 0.9792, 0.6596, 0.9939], ["Se", 0.9758, 0.6609, 0.1113], ["Mo", 0.1457, 0.1628, 0.0519], ["Se", 0.8121, 0.8259, 0.9919], ["Se", 0.8105, 0.8277, 0.1089], ["Mo", 0.3125, 0.4933, 0.0529], ["Se", 0.9809, 0.1652, 0.9931], ["Se", 0.9764, 0.1607, 0.1086], ["Mo", 0.4779, 0.8256, 0.0512], ["Se", 0.1441, 0.4955, 0.997], ["Se", 0.1455, 0.4945, 0.1111], ["Mo", 0.4776, 0.3277, 0.0515], ["Se", 0.1443, 0.9949, 0.9936], ["Se", 0.1425, 0.9935, 0.1089], ["Mo", 0.6443, 0.6607, 0.051], ["Se", 0.3107, 0.3282, 0.9936], ["Se", 0.3127, 0.3268, 0.1111], ["Mo", 0.8129, 0.9939, 0.0497], ["Se", 0.4753, 0.6576, 0.993], ["Se", 0.48, 0.6617, 0.1104], ["Mo", 0.6441, 0.1604, 0.0498], ["Se", 0.3103, 0.8254, 0.9948], ["Se", 0.3149, 0.8307, 0.1106], ["Mo", 0.8109, 0.4944, 0.052], ["Se", 0.476, 0.1609, 0.9923], ["Se", 0.4799, 0.1617, 0.1091], ["Mo", 0.977, 0.8259, 0.0512], ["Se", 0.6447, 0.4935, 0.993], ["Se", 0.6438, 0.4954, 0.1098], ["Mo", 0.9757, 0.3276, 0.0524], ["Se", 0.6442, 0.9924, 0.9918], ["Se", 0.6467, 0.9937, 0.1067], ["O", 0.2871, 0.0477, 0.4997], ["Sr", 0.9532, 0.0445, 0.6543], ["O", 0.8419, 0.8243, 0.6001], ["O", 0.2867, 0.3804, 0.5001], ["Sr", 0.7301, 0.2693, 0.5529], ["Sr", 0.0724, 0.9471, 0.254], ["O", 0.6394, 0.0443, 0.7988], ["O", 0.0648, 0.2697, 0.4003], ["Sr", 0.4238, 0.5718, 0.8564], ["O", 0.0661, 0.9361, 0.4001], ["Sr", 0.0639, 0.9354, 0.553], ["Sr", 0.1745, 0.824, 0.4517], ["Sr", 0.62, 0.0453, 0.6537], ["Sr", 0.2854, 0.3817, 0.6524], ["Sr", 0.9492, 0.043, 0.3524], ["O", 0.1758, 0.4924, 0.2949], ["Sr", 0.5028, 0.4785, 0.7538], ["O", 0.0626, 0.6042, 0.6995], ["Sr", 0.3973, 0.9364, 0.5523], ["O", 0.8578, 0.4984, 0.2996], ["O", 0.5082, 0.8258, 0.6002], ["O", 0.3944, 0.2724, 0.699], ["Sr", 0.2867, 0.3791, 0.3499], ["O", 0.2841, 0.392, 0.7964], ["Sr", 0.5096, 0.159, 0.4514], ["Sr", 0.7279, 0.9242, 0.2456], ["O", 0.7307, 0.268, 0.7019], ["O", 0.6195, 0.0471, 0.4994], ["Sr", 0.2864, 0.7153, 0.6535], ["Sr", 0.8409, 0.1571, 0.4524], ["Sr", 0.8404, 0.4912, 0.4517], ["O", 0.0681, 0.9381, 0.7], ["O", 0.3994, 0.9409, 0.701], ["Sr", 0.0468, 0.2567, 0.2539], ["O", 0.5096, 0.1593, 0.6004], ["O", 0.6202, 0.3782, 0.2159], ["Sr", 0.6216, 0.7125, 0.349], ["Sr", 0.3978, 0.6035, 0.5525], ["O", 0.2768, 0.7048, 0.7941], ["O", 0.5092, 0.4921, 0.6001], ["O", 0.603, 0.3671, 0.7964], ["Sr", 0.1751, 0.4908, 0.4521], ["O", 0.7287, 0.2692, 0.3987], ["O", 0.9584, 0.0425, 0.2114], ["Sr", 0.3981, 0.2705, 0.5525], ["O", 0.9625, 0.0582, 0.8839], ["O", 0.4963, 0.4877, 0.298], ["O", 0.3727, 0.365, 0.8921], ["O", 0.1704, 0.8128, 0.2946], ["O", 0.8399, 0.1574, 0.5997], ["O", 0.6188, 0.7387, 0.8097], ["O", 0.7327, 0.9346, 0.6996], ["O", 0.1747, 0.1584, 0.5994], ["Sr", 0.6194, 0.3781, 0.6551], ["Sr", 0.52, 0.1496, 0.7582], ["Sr", 0.9533, 0.7142, 0.6553], ["Sr", 0.4141, 0.611, 0.2497], ["O", 0.3985, 0.2699, 0.3988], ["Sr", 0.9503, 0.3835, 0.6546], ["O", 0.2867, 0.7139, 0.5], ["Sr", 0.4545, 0.2431, 0.8593], ["Sr", 0.4018, 0.9437, 0.2534], ["Sr", 0.9503, 0.7116, 0.3503], ["Sr", 0.0622, 0.2692, 0.5533], ["Sr", 0.7299, 0.6022, 0.5533], ["O", 0.2857, 0.0401, 0.2106], ["Sr", 0.8287, 0.4979, 0.762], ["O", 0.7277, 0.5993, 0.3982], ["Sr", 0.1744, 0.1587, 0.4524], ["Sr", 0.0587, 0.5895, 0.2538], ["O", 0.175, 0.4932, 0.5996], ["O", 0.1593, 0.8239, 0.8992], ["O", 0.6196, 0.7136, 0.4996], ["O", 0.8398, 0.4912, 0.6007], ["O", 0.9514, 0.7127, 0.4996], ["O", 0.4954, 0.8162, 0.299], ["O", 0.9509, 0.3791, 0.4997], ["O", 0.947, 0.0404, 0.796], ["Sr", 0.1843, 0.8346, 0.7533], ["O", 0.3978, 0.603, 0.6993], ["O", 0.8475, 0.16, 0.3029], ["Sr", 0.1027, 0.6343, 0.8504], ["Sr", 0.4108, 0.2671, 0.2465], ["Sr", 0.1501, 0.2899, 0.8694], ["O", 0.7292, 0.6028, 0.7042], ["O", 0.7281, 0.9326, 0.3991], ["Sr", 0.2869, 0.712, 0.3516], ["O", 0.9512, 0.046, 0.4994], ["Sr", 0.2888, 0.0511, 0.6535], ["Sr", 0.6187, 0.7144, 0.6546], ["O", 0.2024, 0.5177, 0.889], ["Sr", 0.179, 0.1647, 0.7539], ["Sr", 0.2893, 0.0517, 0.353], ["O", 0.065, 0.6012, 0.4004], ["O", 0.9622, 0.3955, 0.8043], ["Sr", 0.8442, 0.1558, 0.7521], ["Sr", 0.8407, 0.8231, 0.4519], ["Sr", 0.62, 0.3806, 0.3478], ["Sr", 0.7311, 0.275, 0.2452], ["O", 0.397, 0.6013, 0.3993], ["Sr", 0.7164, 0.5959, 0.2419], ["O", 0.8522, 0.8255, 0.3008], ["O", 0.2797, 0.0689, 0.8065], ["Sr", 0.9489, 0.3768, 0.353], ["Sr", 0.8347, 0.8166, 0.7581], ["Sr", 0.0635, 0.603, 0.5529], ["O", 0.9633, 0.3818, 0.2094], ["O", 0.6193, 0.38, 0.4996], ["O", 0.3957, 0.9345, 0.3992], ["Sr", 0.0731, 0.9307, 0.8528], ["Sr", 0.18, 0.4948, 0.7517], ["Sr", 0.7305, 0.9354, 0.553], ["Sr", 0.6222, 0.0477, 0.3498], ["O", 0.4998, 0.15, 0.3014], ["O", 0.0618, 0.271, 0.6995], ["O", 0.1756, 0.8251, 0.5998], ["O", 0.6153, 0.7114, 0.2141], ["O", 0.6161, 0.0451, 0.2139], ["Sr", 0.5006, 0.8228, 0.7578], ["Sr", 0.5083, 0.4911, 0.451], ["Sr", 0.5085, 0.8241, 0.4512], ["Sr", 0.7253, 0.9495, 0.8523], ["O", 0.9758, 0.7288, 0.8016], ["O", 0.1742, 0.1591, 0.2989], ["H", 0.6135, 0.0427, 0.18], ["H", 0.9548, 0.0442, 0.1776], ["H", 0.9553, 0.3755, 0.1757], ["H", 0.2885, 0.0415, 0.1768], ["H", 0.9001, 0.3411, 0.8286], ["H", 0.9611, 0.0594, 0.8475], ["H", 0.2278, 0.8522, 0.9228], ["H", 0.2012, 0.5234, 0.9228]]}, "structure_after_r2scan": {"lattice_angstrom": [[11.46, 0.0, 0.0], [-5.73, 9.924, 0.0], [0.0, 0.0, 28.41]], "sites_fractional": [["Mo", 0.1273, 0.7081, 0.0502], ["Se", 0.7955, 0.3738, 0.9905], ["Se", 0.7908, 0.3695, 0.108], ["Mo", 0.2963, 0.0402, 0.0488], ["Se", 0.9603, 0.7036, 0.9908], ["Se", 0.9593, 0.7063, 0.1088], ["Mo", 0.1293, 0.2064, 0.0486], ["Se", 0.7936, 0.8689, 0.9892], ["Se", 0.7923, 0.8706, 0.1067], ["Mo", 0.2943, 0.5362, 0.0494], ["Se", 0.9635, 0.2083, 0.9896], ["Se", 0.9604, 0.2023, 0.1067], ["Mo", 0.4612, 0.87, 0.0485], ["Se", 0.1245, 0.5404, 0.993], ["Se", 0.1285, 0.5395, 0.1078], ["Mo", 0.4598, 0.3716, 0.049], ["Se", 0.1287, 0.0384, 0.9898], ["Se", 0.1278, 0.0382, 0.1064], ["Mo", 0.6269, 0.7038, 0.0486], ["Se", 0.2958, 0.3717, 0.9895], ["Se", 0.294, 0.3707, 0.1085], ["Mo", 0.7965, 0.0377, 0.047], ["Se", 0.4591, 0.7022, 0.9898], ["Se", 0.4615, 0.7039, 0.1077], ["Mo", 0.6275, 0.2064, 0.0479], ["Se", 0.295, 0.8725, 0.9917], ["Se", 0.2978, 0.8734, 0.1077], ["Mo", 0.7931, 0.538, 0.05], ["Se", 0.4608, 0.2067, 0.9895], ["Se", 0.4632, 0.2068, 0.1075], ["Mo", 0.9599, 0.8709, 0.0485], ["Se", 0.6272, 0.5367, 0.9903], ["Se", 0.6258, 0.5384, 0.1084], ["Mo", 0.9591, 0.3705, 0.0497], ["Se", 0.6274, 0.0377, 0.9891], ["Se", 0.63, 0.0387, 0.1041], ["O", 0.2926, 0.0356, 0.5001], ["Sr", 0.9592, 0.0319, 0.6548], ["O", 0.8475, 0.8119, 0.6014], ["O", 0.2924, 0.3688, 0.5006], ["Sr", 0.736, 0.2573, 0.5539], ["Sr", 0.0762, 0.9384, 0.2537], ["O", 0.6445, 0.0302, 0.7988], ["O", 0.0708, 0.2586, 0.4], ["Sr", 0.4141, 0.5671, 0.8542], ["O", 0.0712, 0.9249, 0.3994], ["Sr", 0.0701, 0.9234, 0.554], ["Sr", 0.18, 0.8124, 0.4525], ["Sr", 0.6258, 0.033, 0.655], ["Sr", 0.2911, 0.3681, 0.6535], ["Sr", 0.9553, 0.0337, 0.3527], ["O", 0.182, 0.4823, 0.2943], ["Sr", 0.5101, 0.4687, 0.7542], ["O", 0.0694, 0.5913, 0.702], ["Sr", 0.4033, 0.9244, 0.5534], ["O", 0.8587, 0.4847, 0.2992], ["O", 0.5142, 0.8135, 0.6016], ["O", 0.4002, 0.259, 0.7008], ["Sr", 0.2924, 0.3681, 0.3507], ["O", 0.2905, 0.3763, 0.7982], ["Sr", 0.5154, 0.1472, 0.4523], ["Sr", 0.7342, 0.9132, 0.2454], ["O", 0.737, 0.2568, 0.7043], ["O", 0.625, 0.0352, 0.4999], ["Sr", 0.2918, 0.7026, 0.6541], ["Sr", 0.8469, 0.1458, 0.4533], ["Sr", 0.8469, 0.4803, 0.4527], ["O", 0.0732, 0.9249, 0.7022], ["O", 0.4039, 0.926, 0.7032], ["Sr", 0.0527, 0.249, 0.2537], ["O", 0.5154, 0.1466, 0.6018], ["O", 0.6237, 0.3678, 0.2123], ["Sr", 0.6278, 0.7031, 0.3507], ["Sr", 0.4036, 0.5912, 0.5536], ["O", 0.2815, 0.6833, 0.8002], ["O", 0.515, 0.4799, 0.6016], ["O", 0.6065, 0.3556, 0.7982], ["Sr", 0.181, 0.4795, 0.4529], ["O", 0.7348, 0.2579, 0.399], ["O", 0.9656, 0.0384, 0.2092], ["Sr", 0.4039, 0.2579, 0.5537], ["O", 0.9613, 0.0437, 0.8902], ["O", 0.5054, 0.4786, 0.2974], ["O", 0.3543, 0.3579, 0.8978], ["O", 0.1758, 0.8038, 0.294], ["O", 0.8457, 0.1455, 0.6011], ["O", 0.6206, 0.7257, 0.81], ["O", 0.7392, 0.9224, 0.7012], ["O", 0.1807, 0.1459, 0.6007], ["Sr", 0.6247, 0.3652, 0.6561], ["Sr", 0.5264, 0.1374, 0.7599], ["Sr", 0.9594, 0.7016, 0.6565], ["Sr", 0.4195, 0.6015, 0.2516], ["O", 0.4038, 0.2588, 0.3987], ["Sr", 0.9561, 0.3704, 0.6554], ["O", 0.2926, 0.7024, 0.5003], ["Sr", 0.4425, 0.2435, 0.8576], ["Sr", 0.4075, 0.9356, 0.2546], ["Sr", 0.9551, 0.7013, 0.3506], ["Sr", 0.0685, 0.2574, 0.5543], ["Sr", 0.736, 0.5902, 0.5543], ["O", 0.2881, 0.029, 0.2099], ["Sr", 0.8332, 0.4824, 0.7626], ["O", 0.7344, 0.5895, 0.3985], ["Sr", 0.1802, 0.1473, 0.4533], ["Sr", 0.0626, 0.5788, 0.2551], ["O", 0.1805, 0.4808, 0.6008], ["O", 0.1528, 0.8036, 0.9049], ["O", 0.6252, 0.7021, 0.5001], ["O", 0.846, 0.4789, 0.6018], ["O", 0.9578, 0.7014, 0.5], ["O", 0.504, 0.8066, 0.2991], ["O", 0.9574, 0.3679, 0.5001], ["O", 0.9542, 0.0297, 0.7998], ["Sr", 0.1888, 0.8174, 0.7557], ["O", 0.4018, 0.5904, 0.7013], ["O", 0.854, 0.1504, 0.3024], ["Sr", 0.0967, 0.6144, 0.8535], ["Sr", 0.4163, 0.2557, 0.2479], ["Sr", 0.1319, 0.2783, 0.865], ["O", 0.7359, 0.5898, 0.706], ["O", 0.7347, 0.9226, 0.3991], ["Sr", 0.293, 0.702, 0.3524], ["O", 0.9575, 0.0347, 0.5001], ["Sr", 0.2946, 0.0373, 0.655], ["Sr", 0.6247, 0.7022, 0.6556], ["O", 0.1996, 0.5065, 0.8935], ["Sr", 0.183, 0.1477, 0.7545], ["Sr", 0.2939, 0.0405, 0.3537], ["O", 0.0704, 0.5905, 0.3996], ["O", 0.9681, 0.3734, 0.8083], ["Sr", 0.85, 0.1406, 0.7527], ["Sr", 0.8472, 0.8123, 0.4529], ["Sr", 0.6265, 0.3699, 0.3498], ["Sr", 0.7356, 0.2657, 0.2453], ["O", 0.403, 0.5904, 0.3989], ["Sr", 0.7167, 0.5832, 0.2433], ["O", 0.855, 0.8147, 0.2992], ["O", 0.2814, 0.0535, 0.8094], ["Sr", 0.9539, 0.3653, 0.3536], ["Sr", 0.8412, 0.8042, 0.7593], ["Sr", 0.0691, 0.5908, 0.5538], ["O", 0.9682, 0.375, 0.2083], ["O", 0.6251, 0.3683, 0.5001], ["O", 0.4019, 0.9242, 0.3985], ["Sr", 0.0753, 0.9173, 0.8552], ["Sr", 0.1848, 0.4808, 0.752], ["Sr", 0.7363, 0.9234, 0.554], ["Sr", 0.6292, 0.0373, 0.3503], ["O", 0.5076, 0.1436, 0.3007], ["O", 0.0677, 0.2577, 0.7009], ["O", 0.1813, 0.8127, 0.6011], ["O", 0.6175, 0.6997, 0.2113], ["O", 0.6217, 0.0329, 0.2148], ["Sr", 0.5049, 0.8095, 0.7579], ["Sr", 0.5141, 0.4798, 0.4522], ["Sr", 0.5146, 0.8132, 0.4522], ["Sr", 0.7289, 0.9359, 0.8524], ["O", 0.9812, 0.7143, 0.8036], ["O", 0.1803, 0.1496, 0.2983], ["H", 0.62, 0.033, 0.1809], ["H", 0.9632, 0.037, 0.1754], ["H", 0.9615, 0.3637, 0.1747], ["H", 0.2954, 0.0348, 0.1762], ["H", 0.8897, 0.326, 0.8283], ["H", 0.9616, 0.0434, 0.8546], ["H", 0.2461, 0.8262, 0.9064], ["H", 0.2115, 0.4896, 0.9261]]}, "definitions": "The barrier for holes is the channel's valence edge less the insulator's, and that for electrons is the insulator's conduction edge less the channel's. By our own rule, the glass's valence edge passes over one filled level for every 20 anions, which in oxides usually puts it 0.2 to 0.7 eV under the highest, and with nitrogen can put it further. Its conduction edge passes over up to as many empty levels that are spread over fewer than ten atoms.", "notes_on_the_results": {"caveats": ["Half or more of this design's stacks partly crystallised, so its mean barriers aren't those of a wholly amorphous insulator."]}, "run_times": ["r²SCAN and HSE06 on the channel in our DFT code, 2 runs (3 to 12 atoms): 10 to 58 s each on 16 vCPUs (AMD EPYC).", "melt, quench and vibrations of the glass with PET-MAD, 6 runs (100 atoms): 852 to 1,405 s each on 4 vCPUs (AMD EPYC, Intel Xeon).", "r²SCAN relaxation of the glass in our DFT code, 6 runs (100 atoms): 129 to 1,080 s each on 16 vCPUs (AMD EPYC, Intel Xeon).", "levels of the glass in our DFT code, once with HSE06 and twice with dielectric-dependent PBE0, 6 runs (100 atoms): 289 to 394 s each on 16 vCPUs (AMD EPYC, Intel Xeon).", "melt and quench of the film with PET-MAD, 16 runs (132 atoms): 1,066 to 2,037 s each on 4 vCPUs (AMD EPYC, Intel Xeon).", "relaxation of the sheet on the film with PET-MAD and D3, 16 runs (168 atoms): 141 to 569 s each on 4 vCPUs (AMD EPYC, Intel Xeon).", "r²SCAN+rVV10 relaxation of the stack in our DFT code, 15 runs (168 atoms): 93 to 195 s each on 16 vCPUs (AMD EPYC, Intel Xeon).", "r²SCAN+rVV10 relaxation of the stack in our DFT code, with no result as it stopped with an error, 2 runs: 279 to 289 s each on 16 vCPUs (AMD EPYC, Intel Xeon)."]}